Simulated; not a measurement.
{"formula": "CsPuO2", "space_group": "R-3m", "property": "magnetic ground state among collinear orders", "method": {"name": "r²SCAN", "program": "dft", "known_error": "On compounds of Ce, Yb and the actinides in our tests, it told rightly whether a magnet has a net moment or is an antiferromagnet in 29 of 41, and gave moments to 30 of 43 that have no magnetic order."}, "notes": ["The moments are spins alone, and a site's is that within a sphere whose radius is about 0.4 of its atom's shortest bond.", "The values with spin–orbit coupling rest on a further run, with no atom moved and the spins started along c. All the others leave it out. A small change in an actinide's spin doesn't show that the coupling matters little.", "The polarisation is averaged over about 0.1 eV.", "A partly filled 5f shell has several states in r²SCAN, and a calculation can end in one that is up to 0.1 eV per atom above the lowest, with another gap and another ranking of the magnetic orders.", "The moments on plutonium are the spins alone, without the orbital moment, which opposes the spin and is usually as large or larger. The real moments on plutonium, and their order, may be quite different, or they may vanish. With five 5f electrons plutonium's real moment is about 1 μB at most, and with six it is zero, so a larger spin here doesn't mean a larger real moment.", "r²SCAN can give a metal moments that are too large, or that the real one lacks, and can choose the wrong order."], "caution": "Some of these results are doubtful; see the notes after them.", "structure": {"cell": {"a": 3.665, "c": 20.511}, "sites": [["Cs", "3a", 0, 0, 0], ["Pu", "3b", 0, 0, 0.5], ["O", "6c", 0, 0, 0.2217]], "relaxed_in": "r²SCAN", "starting_structure": "a calculated one from the Alexandria database"}, "values": {"magnetic_order": "ferromagnetic", "kind_of_order_is_decided_in_this_method": false, "net_moment_μB_per_formula_unit": 5.0, "magnetisation_T": 0.73, "site_moments_μB": {"Pu": 4.38, "O": -0.05}, "spin_polarisation_at_fermi_level_percent": 92, "with_spin_orbit": {"sizes_of_spin_moments_μB": {"Pu": 4.2}, "net_spin_moment_μB_per_formula_unit": 4.85}, "without_it_on_the_same_k_points": {"sizes_of_spin_moments_μB": {"Pu": 4.38}, "net_spin_moment_μB_per_formula_unit": 5.0}, "list_of_orders_from_another_structure_or_filling": [{"order": "parallel spins", "energy_meV_per_magnetic_atom": 0}, {"order": "spins opposed in none of the Pu–Pu pairs at 3.64 Å, none at 3.68 Å and all at 7.14 Å", "energy_meV_per_magnetic_atom": 1.7}, {"order": "spins opposed in all of the Pu–Pu pairs at 3.64 Å, half at 3.68 Å and half at 7.14 Å", "energy_meV_per_magnetic_atom": 10.6}, {"order": "spins opposed in none of the Pu–Pu pairs at 3.64 Å, all at 3.68 Å and all at 7.14 Å", "energy_meV_per_magnetic_atom": 29}]}, "ground_state": {"method": "r²SCAN", "program": "dft", "energy_above_hull_meV_per_atom": 47}, "notes_on_the_results": {"notes": ["By their coarse meshes of k-points, the list's energies can be several meV off.", "The runs in the list of orders had another structure, spin state or filling of the orbitals than the ground state, so their energies don't measure the coupling of its spins.", "The magnetic order is undecided, since the lowest states are too close to rank with confidence. One of them has opposed spins and no net moment, and the values are for another.", "This is the lowest state found from 18 collinear starts. The list's distances and energies, per Pu, are from rougher runs with fewer k-points, on one structure close to the final one. With the two compared states relaxed and with the full k-points, the best other state lies 2.1 meV per Pu higher. The list leaves out further states, from +31 up.", "Parallel spins gain 132 meV per Pu on leaving the crystal's symmetry, under which the electrons share a degenerate level's orbitals equally. That comes from filling some of those orbitals rather than others, together with the distortion, and mostly from the filling if the atoms hardly move.", "Spin–orbit coupling, which the search of orders leaves out, splits an f shell's levels by itself, so the real crystal may gain nothing by distorting.", "A distortion to a lower symmetry strains the crystal by up to 1.0%, which is averaged out in the structure that is given. Before that averaging, Pu has 6 O (4 at 2.38 and 2 at 2.43 Å).", "The minority spin has a gap of 3.47 eV, with the Fermi level within 0.05 eV of its upper edge. r²SCAN puts the filled 5f levels of plutonium too high and the empty ones too low, which can close a gap, and then makes its magnetic order and spin polarisation unreliable. Such salts are usually insulators, so the real crystal may well have a gap.", "Spin–orbit coupling takes the ground state's density of states at the Fermi level from 0.11 to 0.14 per eV per atom."]}}